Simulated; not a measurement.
{"material": "amorphous Hf₄₀Ta₃₅La₂₅ oxide", "nominal_atomic_percent": {"Hf": 13.11, "La": 8.2, "O": 67.21, "Ta": 11.48}, "how_its_cells_were_made": "The learned potential PET-MAD-S 1.6 cooled 6 melts of about 101 atoms (starting temperature 4400 to 4500 K) at 96 to 99 K/ps, with its pressure corrected to DFT's, to 45% of their starting temperature, and then to 300 K in a few ps. VASP, in r²SCAN+rVV10 without spin, then relaxed each glass's atoms and volume at 0 K. Springs kept the hot anions from pairing. So fast a quench leaves more disorder than a real glass has, and the composition may really crystallise or unmix.", "cell": "Number 2 of 6. One cell's values scatter about the glass's.", "atoms_in_the_cell": {"Hf": 13, "La": 9, "O": 67, "Ta": 11}, "structure": {"method": "A learned potential's quench, last relaxed in r²SCAN+rVV10 by our DFT code.", "cubic_cell_side_angstrom": 11.079, "positions_angstrom": {"Hf": [[5.47, 5.82, 0.14], [3.49, 6.65, 4.95], [10.39, 1.36, 5.04], [8.58, 8.76, 7.37], [7.04, 6.55, 4.59], [7.71, 2.77, 0.24], [0.54, 4.57, 10.1], [5.42, 0.64, 10.73], [0.0, 2.97, 7.63], [7.87, 3.77, 5.69], [7.65, 0.79, 7.25], [5.56, 6.63, 7.66], [7.2, 1.52, 3.25]], "La": [[0.04, 5.06, 4.69], [2.09, 1.38, 10.36], [8.47, 5.95, 9.44], [3.17, 0.63, 2.91], [10.67, 2.66, 1.79], [0.16, 8.39, 10.86], [0.96, 7.24, 7.66], [2.71, 10.81, 6.86], [6.61, 8.77, 1.53]], "O": [[4.62, 7.31, 1.26], [9.56, 0.7, 3.09], [1.36, 3.96, 6.37], [9.46, 1.57, 7.85], [4.92, 4.65, 1.94], [4.92, 7.8, 6.14], [1.28, 9.23, 1.91], [9.86, 3.33, 6.03], [3.87, 3.21, 5.49], [6.77, 0.99, 1.16], [10.26, 8.84, 3.45], [3.72, 5.59, 7.09], [0.79, 1.32, 6.63], [6.74, 2.65, 7.02], [7.57, 8.21, 5.55], [10.38, 5.04, 2.51], [7.92, 3.45, 9.34], [9.13, 1.31, 11.04], [5.18, 1.81, 3.35], [7.23, 7.58, 8.18], [5.84, 8.11, 3.72], [6.91, 7.19, 11.01], [8.2, 1.59, 5.21], [2.98, 5.17, 3.65], [3.76, 11.04, 9.23], [2.97, 8.11, 3.78], [6.74, 10.22, 6.71], [6.87, 5.38, 6.6], [9.89, 7.94, 8.75], [0.6, 10.9, 4.28], [1.62, 6.54, 5.61], [1.25, 9.21, 6.23], [9.77, 9.86, 0.92], [5.73, 2.8, 10.65], [9.8, 4.26, 0.07], [6.67, 3.47, 4.13], [2.64, 8.77, 10.96], [1.03, 6.41, 9.91], [5.55, 9.73, 10.62], [10.5, 4.83, 8.38], [6.5, 1.12, 8.97], [9.54, 10.42, 6.04], [1.49, 3.67, 0.64], [11.05, 2.25, 9.61], [3.58, 5.05, 10.92], [3.79, 1.09, 0.66], [2.04, 6.48, 1.62], [7.33, 4.8, 0.56], [0.21, 2.72, 3.97], [5.24, 5.53, 4.53], [5.89, 5.1, 9.15], [3.08, 3.02, 2.65], [9.56, 6.87, 0.46], [7.76, 6.66, 2.67], [2.83, 8.84, 8.16], [4.23, 2.77, 8.21], [6.81, 10.61, 3.77], [4.7, 7.34, 9.38], [8.3, 2.97, 2.16], [4.29, 10.47, 5.17], [8.62, 10.46, 8.64], [8.69, 5.37, 4.77], [1.85, 3.56, 8.77], [10.09, 7.76, 6.18], [4.17, 9.79, 2.05], [0.38, 10.68, 9.68], [0.91, 0.7, 1.49]], "Ta": [[8.88, 5.59, 1.57], [2.88, 4.76, 1.55], [4.66, 3.75, 3.71], [10.8, 10.42, 2.33], [10.76, 9.26, 5.21], [6.08, 3.19, 8.78], [9.89, 0.6, 9.51], [3.03, 8.27, 1.92], [3.09, 3.85, 7.1], [3.92, 9.04, 9.69], [5.93, 9.51, 5.03]]}}, "density": {"method": "The volume that VASP's r²SCAN+rVV10 gave after the learned potential's quench.", "known_error": "It was 4% from the measured density (root mean square) in 45 oxide glasses and dense films.", "g_per_cm3": 8.1}, "thermal_conductivity": {"method": "Calculated by the harmonic theory of Allen and Feldman, in r²SCAN+rVV10 without spin, by our plane-wave PAW DFT code. That relaxed the cell's atoms again at its volume, to 0.003 eV/Å, and found its force constants by perturbation theory, at 500 eV and Γ. They were interpolated to 4×4×4 wavevectors, with the long-ranged forces of the Born charges. A mode's diffusivity sums its couplings to the others by the heat flux, and we gave that sum's delta function a Gaussian's standard deviation of 1.1 meV, which is four spacings of the lower half of the modes. The modes have Bose–Einstein statistics, and the structure is frozen at every temperature. Anharmonicity, the long free paths of sound waves, any electrons' heat and a film's interfaces are left out.", "known_error": "It usually reads low, and it failed its check on films. For about 55 bulk oxide glasses at room temperature, it gave a median 0.8 of the measured value, and 0.65 to 1.1 for eight in ten. About a quarter of those were measured as diffusivities, which we multiplied by our own heat capacities. For 19 oxide and nitride films the median was 0.8 too, but that range was 0.5 to 1.6, and it predicted the changes between one laboratory's films no better than assuming none. In–Zn and In–Ga–Zn oxides read 0.45 to 0.75, and no oxide of Hf or Zr could be checked. Other temperatures are nearly unchecked, and the cold values can be much lower still, as Si₃N₄'s was at 100 K.", "at_300_k_w_per_m_k": 0.743, "along_x_y_and_z_at_300_k_w_per_m_k": [0.701, 0.744, 0.784], "by_temperature_w_per_m_k": {"100 K": 0.373, "150 K": 0.509, "200 K": 0.612, "250 K": 0.688, "300 K": 0.743, "400 K": 0.812, "500 K": 0.851, "600 K": 0.874}}, "dielectric_response": {"method": "Perturbation theory in r²SCAN+rVV10 by our DFT code, on a shifted 2×2×2 mesh, with the ions' part from the harmonic modes at Γ. One soft mode can dominate that part in a cell.", "known_error": "These weren't themselves checked against measurements. In 356 oxide cells both constants were a median 2% above those of a method in VASP, whose static constant erred by about 25% against measured oxides. That one was 1.6 to 1.8 times too high for five of nine films with much La or Zr, and only 0.4 to 0.6 of the four highest measured constants, those of Nb₂O₅, SrTa₂O₆, LaLuO₃ and a bismuth borate.", "electronic_dielectric_constant": 4.32, "static_dielectric_constant": 20.1, "mean_born_charges_e": {"Hf": 5.02, "La": 4.33, "O": -2.48, "Ta": 5.64}}, "run_times": ["r²SCAN+rVV10 relaxation, perturbation theory with a field and Allen–Feldman sums in our DFT code (100 atoms): 840 s on 16 vCPUs (AMD EPYC)."]}